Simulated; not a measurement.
{"formula": "Sr3PtGa3Ge2", "space_group": "P-62m", "property": "plasma frequency and Fermi velocity", "method": {"name": "r²SCAN", "program": "The DFT code and BoltzTraP2 26.3.1", "known_error": "In our tests on 28 metals, its plasma frequencies missed the measured ones by 13% in the median and were mostly too high, most of all in the magnets Fe and FeSn, at 1.7 and 2.6 times the measured."}, "notes": ["BoltzTraP2 interpolated the bands from 96 irreducible k-points. The sums over the Fermi surface are at 300 K, without spin–orbit coupling. The plasma frequency is Drude's, unscreened. All electrons are taken to have one mean free path λ, which isn't calculated. Correlations that make electrons heavier are left out."], "values": {"plasma_frequency_eV": 2.96, "rms_fermi_velocity_1e5_m_per_s": 4.67, "resistivity_times_mean_free_path_1e-16_ohm_m2": 29.3, "lowest_plasma_frequency_eV": 2.24, "highest_plasma_frequency_eV": 3.26, "resistivity_times_mean_free_path_along_best_axis_1e-16_ohm_m2": 24.5, "resistivity_times_mean_free_path_along_worst_axis_1e-16_ohm_m2": 48.0}, "structure": {"cell": {"a": 7.254, "c": 4.503}, "sites": [["Sr", "3f", 0.4219, 0, 0], ["Pt", "1a", 0, 0, 0], ["Ga", "3g", 0.7754, 0, 0.5], ["Ge", "2d", "1/3", "2/3", 0.5]], "relaxed_in": "r²SCAN", "starting_structure": "a calculated one from the Alexandria database"}, "ground_state": {"method": "r²SCAN", "program": "dft", "energy_above_hull_meV_per_atom": 127, "magnetic_order": "none"}, "notes_on_the_results": {"notes": ["The plasma frequency is 3.26 eV in the ab plane and 2.24 along c, with a root mean square of 2.96. On their own k-mesh, these sums have 0.35 states per eV and atom at the Fermi level.", "The resistivity times λ is 24.5 × 10⁻¹⁶ Ω m² in the ab plane and 48.0 along c, with a harmonic mean of 29.3."]}, "run_times": {"this_property": ["r²SCAN single point with band energies, 2 runs (9 atoms, 324 k-points): 33 s (bands at 96 k-points) and 35 s (bands at 48 k-points) on 4 vCPUs (Intel Xeon).", "r²SCAN single point with band energies (9 atoms, 324 k-points, bands at 320 k-points): 34 s on 16 vCPUs (Intel Xeon).", "BoltzTraP2, band interpolation and Boltzmann transport, 2 runs (9 atoms, 4 bands): 3 s (48 irreducible k-points) and 4 s (96 irreducible k-points) on 4 vCPUs (Intel Xeon).", "Together these used 14 vCPU-minutes."]}}